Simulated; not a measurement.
{"formula": "Re2NS2Cl11", "space_group": "C2/c", "property": "electric field gradients and quadrupole couplings", "method": {"name": "r²SCAN+rVV10", "program": "dft", "known_error": "In our tests on 74 crystals, none a known magnet or with a U, 83 quadrupole couplings lay typically 10% from the measured ones, but small ones can be far off, and in four salts with nearly degenerate d orbitals Fe's Mössbauer splittings were mostly 1.6 to 3 times too large."}, "notes": ["The gradients are for atoms at rest. Vzz is the tensor's principal value of largest size. A coupling is the size of eQVzz/h, for the isotope's tabulated quadrupole moment Q (Stone, IAEA, INDC(NDS)-0833, 2021). A site's number counts its element's sites in the structure's order. The gradients are calculated with harder PAW data than usual, which can change the gradients at elements other than Re by about a tenth.", "Spin–orbit coupling is left out, which can move the gradients at and beside Re. In our tests it moved some heavy elements' by next to nothing, and Bi's in Bi₂Se₃ by over half.", "The gradients are those of the magnetic state, whose order, uneven filling of the orbitals or slight distortion can give a site a gradient or an asymmetry that the structure's symmetry forbids. Where it makes a site's atoms differ, the largest is given. An NQR line leaves out the hyperfine field of that order, which would split it.", "The remaining notes are on the crystal's structure and ground state.", "Without a U, the gap in r²SCAN+rVV10 of a compound with moments on an open d shell can be several times too narrow.", "The magnetic orders were compared without spin–orbit coupling, which is strong on Re, and can change which is lowest.", "r²SCAN+rVV10 can choose the wrong magnetic order, or give one to a crystal that really has none."], "caution": "Some of these results are doubtful; see the notes after them.", "values": {"sites": {"Re": {"Vzz_1e21_V_per_m2": 1.69, "asymmetry": 0.8, "Vzz_axis": "at 69° to its shortest bond (to Cl)", "isotope": "187Re", "quadrupole_coupling_size_MHz": 79.5, "highest_NQR_line_MHz": 21.7}, "N": {"Vzz_1e21_V_per_m2": -7.72, "asymmetry": 0.04, "isotope": "14N", "quadrupole_coupling_size_MHz": 3.81, "highest_NQR_line_MHz": 2.9}, "S": {"Vzz_1e21_V_per_m2": 20.1, "asymmetry": 0.85, "isotope": "33S", "quadrupole_coupling_size_MHz": 33.7, "highest_NQR_line_MHz": 18.8}, "Cl1": {"Vzz_1e21_V_per_m2": -15.8, "asymmetry": 0.54, "isotope": "35Cl", "quadrupole_coupling_size_MHz": 31.1, "highest_NQR_line_MHz": 16.3}, "Cl2": {"Vzz_1e21_V_per_m2": -15.0, "asymmetry": 0.62, "isotope": "35Cl", "quadrupole_coupling_size_MHz": 29.7, "highest_NQR_line_MHz": 15.8}, "Cl3": {"Vzz_1e21_V_per_m2": 36.3, "asymmetry": 0.07, "isotope": "35Cl", "quadrupole_coupling_size_MHz": 71.8, "highest_NQR_line_MHz": 35.9}, "Cl4": {"Vzz_1e21_V_per_m2": 17.1, "asymmetry": 0.07, "isotope": "35Cl", "quadrupole_coupling_size_MHz": 33.7, "highest_NQR_line_MHz": 16.9}, "Cl5": {"Vzz_1e21_V_per_m2": 16.6, "asymmetry": 0.03, "isotope": "35Cl", "quadrupole_coupling_size_MHz": 32.8, "highest_NQR_line_MHz": 16.4}, "Cl6": {"Vzz_1e21_V_per_m2": 17.4, "asymmetry": 0.05, "isotope": "35Cl", "quadrupole_coupling_size_MHz": 34.4, "highest_NQR_line_MHz": 17.2}}}, "structure": {"cell": {"a": 11.814, "b": 12.625, "c": 11.364, "beta": 107.19}, "sites": [["Re", "8f", 0.0993, 0.1749, 0.2161], ["N", "4e", 0, 0.7072, 0.25], ["S", "8f", 0.0782, 0.326, 0.8791], ["Cl", "4e", 0, 0.0147, 0.25], ["Cl", "8f", 0.0864, 0.2513, 0.4086], ["Cl", "8f", 0.085, 0.4847, 0.8957], ["Cl", "8f", 0.1182, 0.1015, 0.0377], ["Cl", "8f", 0.1926, 0.3282, 0.1851], ["Cl", "8f", 0.226, 0.4004, 0.6699]], "relaxed_in": "r²SCAN+rVV10", "starting_structure": "a measured one from the Crystallography Open Database"}, "ground_state": {"method": "r²SCAN+rVV10", "program": "dft", "energy_above_hull_meV_per_atom": 50, "magnetic_order": "antiferromagnetic"}, "notes_on_the_results": {"notes": ["By Löwdin's projections, Re's d orbitals hold 5.37 electrons, and dxy + dx²−y² − (dxz + dyz)/2 − dz² is +0.02, with z along the axis of Vzz. These counts move charge from anions to cations, so they compare only between sites with like neighbours, and to about 0.03 electron. A positive imbalance makes Vzz more positive, but uneven p orbitals, which aren't counted, often outweigh it.", "Where the asymmetry is near 1, Vzz's sign and axis say little."]}, "run_times": {"this_property": ["r²SCAN+rVV10 single point with electric field gradients (32 atoms, 50 k-points, spin-polarised, 800 eV cutoff): 3.5 min on 16 vCPUs (AMD EPYC).", "r²SCAN+rVV10 single point (32 atoms, 50 k-points, spin-polarised): 69 s on 16 vCPUs (AMD EPYC).", "Together these used 74 vCPU-minutes."]}}